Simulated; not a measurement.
{"formula": "Cu4Zn5Si", "space_group": "C2/m", "property": "Bader charges", "method": {"name": "r²SCAN, with Bader's analysis of the density", "program": "our DFT code", "known_error": "In our tests on over 100 crystals, our DFT code's and VASP's mean charges of an element differed by 0.01 e in the median, and by about 0.3 e at most, in perchlorates, where our DFT code's match a calculation with all the electrons."}, "notes": ["Sites are numbered by element in the order of the structure's list, and are given only where an element's atoms differ by 0.05 e or more.", "A Bader charge is not an oxidation state: in a salt it's usually smaller, and in an alloy it also counts how the atoms share the space.", "Our own script averages the atoms' charges, and gives any maximum of the density on a bond between two like atoms of a non-metal or metalloid to those atoms.", "Electrons between the atoms, as in an electride, count as an atom's unless the density has a maximum there."], "structure": {"cell": {"a": 12.826, "b": 3.865, "c": 6.147, "beta": 117.63}, "sites": [["Cu", "4i", 0.1718, 0, 0.4297], ["Cu", "4i", 0.4844, 0, 0.7131], ["Zn", "2a", 0, 0, 0], ["Zn", "4i", 0.3176, 0, 0.2624], ["Zn", "4i", 0.3349, 0, 0.87], ["Si", "2c", 0, 0, 0.5]], "relaxed_in": "r²SCAN", "starting_structure": "a calculated one from the Alexandria database"}, "values": {"mean_charges_e": {"Cu": -0.2, "Zn": 0.16, "Si": 0.02}, "charges_of_unlike_sites_e": {"Cu1": -0.17, "Cu2": -0.23, "Zn1": 0.25, "Zn2": 0.18, "Zn3": 0.09}, "mean_basin_volumes_Å3": {"Cu": 12.6, "Zn": 13.9, "Si": 15.2}}, "ground_state": {"method": "r²SCAN", "program": "our DFT code", "energy_above_hull_meV_per_atom": 89, "magnetic_order": "none"}, "run_times": {"this_property": ["Our DFT code, r²SCAN single point with Bader charges (10 atoms, 648 k-points): 40 s on 16 vCPUs (Intel Xeon)."]}}